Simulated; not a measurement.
{"formula": "Cs5RbF6", "space_group": "C2/m", "property": "spin–orbit splittings at the band edges", "method": {"name": "r²SCAN with spin–orbit coupling", "program": "dft", "known_error": "In our tests on 11 semiconductors with no atom heavier than tellurium, r²SCAN's split-off energies were typically 5% under the measured ones (in Carrier and Wei, arXiv:cond-mat/0403409), while its gaps are usually too narrow, and its spin splittings have had only one test against measurement (Sakano et al., arXiv:1205.3005)."}, "notes": ["The bands, and so the gap, were made self-consistent with spin–orbit coupling, with no atom moved.", "The crystal has an inversion, which with time reversal keeps every level twofold, so no band's spins are split.", "Coordinates of k are in the reciprocal axes of the conventional cell.", "The remaining notes are on the crystal's structure and ground state.", "The gap of a halide in r²SCAN is typically 25 to 35% too narrow, by our tests."], "structure": {"cell": {"a": 7.291, "b": 12.625, "c": 7.285, "beta": 109.5}, "sites": [["Cs", "2a", 0, 0, 0], ["Cs", "4g", 0, 0.3328, 0], ["Cs", "4h", 0, 0.1666, 0.5], ["Rb", "2d", 0, 0.5, 0.5], ["F", "4i", 0.2604, 0, 0.7447], ["F", "8j", 0.2418, 0.3394, 0.7437]], "relaxed_in": "r²SCAN", "starting_structure": "a calculated one from the Alexandria database"}, "values": {"r²SCAN_gap_without_the_coupling_eV": 6.15, "r²SCAN_gap_with_the_coupling_eV": 6.13, "valence_top_at": "zone-boundary point k = (0, 1, 0)", "conduction_bottom_at": "Γ", "valence_spin_splitting_meV": 0, "valence_spin_splitting_coefficient_α_eV_Å": 0, "conduction_spin_splitting_meV": 0, "conduction_spin_splitting_coefficient_α_eV_Å": 0}, "ground_state": {"method": "r²SCAN", "program": "dft", "energy_above_hull_meV_per_atom": 4, "magnetic_order": "none"}, "notes_on_the_results": {"notes": ["Without the coupling, neither edge is a threefold level that lies clear of the other bands, so no split-off energy is given."]}, "run_times": {"this_property": ["r²SCAN+SOC single point with band energies (12 atoms, 36 k-points, with a search for the band edges over many further k-points): 13 s on 16 vCPUs (Intel Xeon)."]}}